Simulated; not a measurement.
{"formula": "Na3Pr2NdSe6", "space_group": "C2/m", "property": "relaxed structure and formation energy", "method": {"name": "r²SCAN+rVV10", "program": "our DFT code"}, "notes": ["A learned potential took the relaxation's first steps, and DFT finished it. No distortion of lower symmetry was looked for, except any that an order of spins or orbitals brings, so the crystal may be unstable against one.", "The hull is built from a list of measured and predicted phases of these elements, in the same method. Most of those were relaxed by a learned potential and then loosely by DFT, which in a few left the potential's cell as it was.", "A label such as Na1 counts that element's sites, in the structure's order.", "The formation energy is relative to bcc Na, double hcp Pr, double hcp Nd and trigonal Se.", "Our list of phases has no other structure of this formula, so none was compared.", "Pr and Nd are calculated as trivalent, with their 4f electrons held in the core, so those moments and levels are left out. Their PAW files are pslibrary's, regenerated with an added f projector that was set by agreement with VASP.", "Holding 4f in the core leaves false steps in formation energy from one lanthanide to the next. The energy above the hull mostly cancels these steps. A frozen 4f shell overstates the lanthanides' contraction. In our r²SCAN tests against measured cells, insulators' volumes were typically 2% too large with Pr or Nd and 1 to 2% too small with Dy to Tm, against 0.5% too large with Y, La or Lu.", "The gap in r²SCAN+rVV10 is usually too narrow, but the 4f levels that are left out, above all Pr's and Tb's, can really lie inside a wide gap, and make the real one narrower still."], "values": {"formation_energy_eV_per_atom": -1.951, "energy_above_hull_meV_per_atom": 0, "band_gap_eV": 2.05, "gap_is_direct": false, "least_direct_gap_eV": 2.41, "density_g_per_cm3": 4.93, "volume_Å3_per_atom": 27.17, "magnetic_order_without_4f_moments": "none", "dimensions_of_bonding": 3, "is_polar": false, "nearest_neighbours_Å": {"Nd–Se": 2.96, "Pr–Se": 2.98, "Na–Se": 3.03}, "neighbours": {"Na1": "6 Se (4 at 3.03 and 2 at 3.05 Å) [NaSe₆ octahedron]", "Na2": "6 Se (4 at 3.03 and 2 at 3.05 Å) [NaSe₆ octahedron]", "Pr": "6 Se at 2.98 Å [PrSe₆ octahedron]", "Nd": "6 Se at 2.96 Å [NdSe₆ octahedron]", "Se1": "1 Nd at 2.96 Å, 2 Pr at 2.98 Å and 3 Na (2 at 3.03 and 1 at 3.05 Å)", "Se2": "1 Nd at 2.96 Å, 2 Pr at 2.98 Å and 3 Na (2 at 3.03 and 1 at 3.05 Å)"}, "lowest_mixture_of_other_formulas": [{"formula": "NaPrSe2", "space_group": "R-3m", "share_of_atoms": 0.667, "formation_energy_eV_per_atom": -1.947, "structure_is_from": "the Materials Project"}, {"formula": "NaNdSe2", "space_group": "R-3m", "share_of_atoms": 0.333, "formation_energy_eV_per_atom": -1.959, "structure_is_from": "the Materials Project"}], "energy_above_that_mixture_meV_per_atom": 0}, "structure": {"cell": {"a": 7.397, "b": 12.808, "c": 7.312, "beta": 109.72}, "sites": [["Na", "2a", 0, 0, 0], ["Na", "4g", 0, 0.3332, 0], ["Pr", "4h", 0, 0.1667, 0.5], ["Nd", "2d", 0, 0.5, 0.5], ["Se", "4i", 0.2493, 0, 0.7415], ["Se", "8j", 0.2464, 0.3343, 0.7417]], "relaxed_in": "r²SCAN+rVV10", "before_relaxation": {"source": "a calculated one from the Alexandria database", "space_group": "C2/m", "cell": {"a": 7.461, "b": 12.922, "c": 7.441, "beta": 109.52}, "sites": [["Na", "2a", 0, 0, 0], ["Na", "4g", 0, 0.3331, 0], ["Pr", "4h", 0, 0.1666, 0.5], ["Nd", "2d", 0, 0.5, 0.5], ["Se", "4i", 0.2475, 0, 0.7372], ["Se", "8j", 0.2449, 0.3342, 0.7374]]}}, "notes_on_the_results": {"notes": ["Through its 6 Se, each Na shares edges with 6 Na, 4 Pr and 2 Nd, and corners with 4 Pr and 2 Nd. Through its 6 Se, Pr shares edges with 6 Na, 3 Pr and 3 Nd, and corners with 6 Na. Through its 6 Se, Nd shares edges with 6 Na and 6 Pr, and corners with 6 Na.", "No moments survive from a start with parallel spins.", "The band gap is indirect, from a point near k = (0, 0.33, 0) to the zone-boundary point k = (0, 1, 0). The least direct gap lies at the zone-boundary point k = (0.5, 0.5, −0.5). Here k is in the reciprocal axes of the conventional cell."], "on_the_method": {"known_error": "On compounds with a large volume per atom in our tests, it missed measured formation enthalpies by 0.06 eV per atom and volumes by 1.7% on average. Its competing phases and elements may have used any of our builds. Put on one zero, their energies agreed within 0.13 meV per atom in nine of ten, but about one magnetic run in fifty ended in another state."}}, "run_times": {"relaxation_and_ground_state": ["The learned potential PET-OMat, first guess at the structure, which DFT may not use (12 atoms): 11 s on 4 vCPUs (AMD EPYC).", "Our DFT code, r²SCAN+rVV10 single point (12 atoms, 3×3×3 k-mesh, spin-polarised): 22 s on 4 vCPUs (Intel Xeon).", "Our DFT code, r²SCAN+rVV10 single point (12 atoms, 5×5×5 k-mesh): 8 s on 16 vCPUs (Intel Xeon).", "Our DFT code, r²SCAN+rVV10 relaxation (12 atoms, 3×3×3 k-mesh, 5 steps): 6 s on 16 vCPUs (Intel Xeon).", "Our DFT code, r²SCAN+rVV10 single point with band energies, 2 runs (12 atoms, 30 k-points): 9 s (bands at 33 k-points) and 14 s (bands at 78 k-points) on 16 vCPUs (Intel Xeon).", "Together these used 12 vCPU-minutes."]}}